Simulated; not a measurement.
{"formula": "Ga7AlAs8", "space_group": "F-43m", "property": "core-level shift in X-ray photoemission", "of": {"line": "Al 2p", "reference": "aluminium, in space group 225"}, "method": {"name": "r²SCAN without spin–orbit coupling, with a core electron taken out of one atom in a supercell of 64 atoms, and the valence electrons relaxed (ΔSCF). Our own script subtracts the reference crystal's result", "program": "VASP 6.6.1, with our DFT code and pydefect 0.10.1 for a charged supercell's images", "known_error": "In our tests on 31 lines of mostly covalent crystals with a gap and no oxygen or halogen, it missed the measured shifts by 0.3 eV on average, usually too high, and by about 0.9 in diamond, AlN and ZnS, while in ionic oxides most shifts were about 1 eV too high."}, "notes": ["The hole leaves the supercell charged. The screening part includes a correction of +0.16 eV for its periodic images, with the electrons' permittivity of 11.1 that our DFT code gives in r²SCAN.", "Counted from the valence band's top, as the known error's measurements of such crystals are too, a shift tells as much of that top as of the atom's charge. Counted from the Fermi level, as most spectra are, the line would lie higher by up to that top's real distance from the conduction band. The top is r²SCAN's, whose error differs between kinds of state, so a small shift between two crystals with unlike tops may be the functional's.", "A positive shift is a higher binding energy than the reference's. The initial-state part is from the level's depth in the ground state, and the screening part is positive where the hole is screened less well than in the reference. Satellites, vibrations and surfaces are left out.", "The level's depth is from the crystal's own cell, and the screening part from two runs of the supercell with the same settings, with the hole and without. There the hole's atom is a species of its own, and the others may have softer PAW files.", "The reference was calculated at its measured structure."], "structure": {"cell": {"a": 11.337}, "sites": [["Ga", "4a", 0, 0, 0], ["Ga", "24g", 0.0002, 0.25, 0.25], ["Al", "4b", 0.5, 0.5, 0.5], ["As", "16e", 0.3751, 0.3751, 0.3751], ["As", "16e", 0.875, 0.875, 0.875]], "relaxed_in": "r²SCAN", "starting_structure": "an ordered model of a disordered alloy, made by putting other elements into a structure from the Materials Project or the Crystallography Open Database and relaxing it with the learned potential PET-OMat"}, "values": {"binding_energy_from_the_valence_band_top_eV": 72.88, "binding_energy_shift_eV": 0.18, "initial_state_part_eV": -0.39, "screening_part_eV": 0.57, "counted_from": "the valence band's top", "reference_counted_from": "the Fermi level"}, "ground_state": {"method": "r²SCAN", "program": "our DFT code", "energy_above_hull_meV_per_atom": 1, "magnetic_order": "none"}, "notes_on_the_results": {"notes": ["The remaining notes are on the crystal's structure and ground state.", "At its size, the gap in r²SCAN is typically 20 to 40% too narrow, by our tests, and can be under half the real one."]}, "run_times": {"this_property": ["Our DFT code, r²SCAN DFPT permittivity and Born charges with their ground state (16 atoms, 5×5×5 k-mesh, further k-points of its own for the field's response): 51 s on 16 vCPUs (AMD EPYC).", "pydefect, image-charge correction: 2 s on 4 vCPUs (AMD EPYC).", "Its runs, timed or not, include those on its reference."]}}